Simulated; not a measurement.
{"formula": "Rb6O(AsO4)Cl", "space_group": "F-43m", "property": "effective masses", "method": {"name": "r²SCAN+rVV10 without spin–orbit coupling or phonons, as the bare bands' conductivity masses, averaged over each edge's carriers at 300 K", "program": "The DFT code and BoltzTraP2 26.3.1", "known_error": "We have no test on bands as narrow as its holes', whose masses depend strongly on the functional, and whose real carriers often hop as small polarons, while in our tests the electrons' masses of 12 semiconductors were 8% off HSE06's."}, "notes": ["The distance to the next band is the least at one k-point, among the states within 0.1 eV of the edge.", "The remaining notes are on the crystal's structure and ground state.", "The gap in r²SCAN+rVV10 is typically 20 to 30% too narrow, by our tests."], "values": {"electron_mass_mₑ": 0.45, "electron_density_of_states_mass_mₑ": 0.44, "effective_density_of_conduction_states_at_300_K_per_cm3": 7.4e+18, "conduction_bottom_at": "Γ", "distance_to_the_next_conduction_band_eV": 1.77, "hole_mass_mₑ": 29, "hole_density_of_states_mass_mₑ": 39, "effective_density_of_valence_states_at_300_K_per_cm3": 6e+21, "valence_top_at": "L", "distance_to_the_next_valence_band_eV": 0.0}, "structure": {"cell": {"a": 11.068}, "sites": [["Rb", "24f", 0.24, 0, 0], ["As", "4c", 0.25, 0.25, 0.25], ["O", "4a", 0, 0, 0], ["O", "16e", 0.3386, 0.3386, 0.3386], ["Cl", "4d", 0.75, 0.75, 0.75]], "relaxed_in": "r²SCAN+rVV10", "starting_structure": "a calculated one, made by putting other elements into a structure from the Materials Project or the Crystallography Open Database and relaxing it with the learned potential PET-OMat"}, "ground_state": {"method": "r²SCAN+rVV10", "program": "dft", "energy_above_hull_meV_per_atom": 67, "magnetic_order": "none"}, "notes_on_the_results": {"notes": ["Two bands meet at the valence top, to within 5 meV."]}, "run_times": {"this_property": ["r²SCAN+rVV10 single point with band energies, 3 runs (13 atoms, 3×3×3 k-mesh): from 4 s (bands at 1 k-point) to 13 s (bands at 16 k-points) on 4 vCPUs, summing to 26 s.", "r²SCAN+rVV10 single point with band energies, 3 runs (13 atoms, 3×3×3 k-mesh): from 8 s (bands at 88 k-points) to 36 s (bands at 320 k-points) on 16 vCPUs, summing to 55 s.", "BoltzTraP2, band interpolation and Boltzmann transport (13 atoms, 4 bands, 88 irreducible k-points): 4 s on 4 vCPUs (Intel Xeon).", "Together these used 17 vCPU-minutes."]}}